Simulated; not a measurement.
{"formula": "IrSi3", "space_group": "P6_3mc", "property": "relaxed structure and ground state", "method": {"name": "revPBE", "program": "dft", "in_general": "The crystal is relaxed with density functional theory in a plane-wave PAW code, using revPBE, a GGA functional, with spin. DFT starts from a learned potential's guess (PET-MAD or PET-OMat) where that lies near the starting structure, and from the starting structure too where the guess goes far. A few collinear magnetic orders are tried wherever a moment survives, and the relaxation keeps the starting symmetry unless such an order lowers it. All this is at 0 K, for perfectly ordered crystals, without zero-point energy, spin–orbit coupling, a Hubbard U or long-range dispersion forces."}, "structure": {"cell": {"a": 4.795, "c": 6.446}, "sites": [["Ir", "2b", "1/3", "2/3", 0], ["Si", "6c", 0.167, 0.833, 0.325]], "relaxed_in": "revPBE", "starting_structure": "a calculated one from the Materials Project", "before_relaxation": {"space_group": "P6_3mc", "cell": {"a": 4.778, "c": 6.423}, "sites": [["Ir", "2b", "1/3", "2/3", 0], ["Si", "6c", 0.1673, 0.8327, 0.3268]]}}, "values": {"volume_Å3_per_atom": 16.05, "density_g_per_cm3": 7.15, "formation_energy_eV_per_atom": 0.093, "band_gap_eV": 0.0, "magnetic_order": "none"}, "notes_on_the_results": {"notes": ["Relaxed IrSi₃: space group P6_3mc, 8 atoms in the primitive cell, 16.05 Å³ per atom, 7.15 g/cm³", "Neighbours: Ir has 9 Si (3 at 2.51 and 6 at 2.65 Å). Si has 4 Si (2 at 2.39 and 2 at 2.40 Å) and 3 Ir (1 at 2.51 and 2 at 2.65 Å).", "Formation energy: 0.093 eV per atom, from fcc Ir (space group Fm-3m) and Si (space group Fd-3m).", "Magnetism: no moments. No lower state came from starting with parallel or opposed spins.", "Band gap (revPBE): none, so it is a metal. The density of states at the Fermi level, averaged over about 0.1 eV, is 0.79 per eV per atom."]}, "run_times": {"this_calculation": ["The learned potential PET-MAD, first guess at the structure, which DFT may not use (8 atoms): 11 s on 4 vCPUs (Intel Xeon).", "revPBE single point, 9 runs: from 4 s (8 atoms, 384 k-points, light settings) to 18 s (16 atoms, 192 k-points, spin-polarised, light settings) on 4 vCPUs (AMD EPYC), summing to 79 s.", "revPBE single point (16 atoms, 192 k-points, spin-polarised, light settings): 15 s on 16 vCPUs (Intel Xeon).", "revPBE relaxation, 2 runs (8 atoms): 9 s (384 k-points, 6 steps) and 12 s (968 k-points, 5 steps) on 4 vCPUs (AMD EPYC).", "revPBE single point with band energies (8 atoms, 384 k-points, bands at 152 k-points): 11 s on 4 vCPUs (AMD EPYC).", "Together these used 12 vCPU-minutes."]}}